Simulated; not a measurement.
{"material": "Nb3Al2C", "space_group": "P4_132 (213)", "method": "Plane-wave PAW DFT in our DFT code, on a perfect, fully ordered crystal, which may really be disordered, or stable only at another pressure or temperature. The main method, r²SCAN, relaxed it at 0 K within its space group, and searched its primitive cell for a lower electronic or magnetic state. Its Fermi surface is in r²SCAN, PBEsol, LAK (the meta-GGA of Lebeda, Aschebrock and Kümmel), HSE06 and r²SCAN with spin–orbit coupling, all from that structure and any moments, with no further search. Spin–orbit coupling is left out unless it's named. The interpolated bands were cut into sheets at a row of energies, for a thermal mean at 295 K, and Chambers's formula was summed over the electrons' semiclassical orbits on them, without magnetic breakdown. Except in any section on phonons, the scattering isn't calculated. Every state is assumed to have either the same mean free path λ or the same relaxation time, whose size then cancels from the weak-field Hall coefficient. In r²SCAN with spin–orbit coupling the sheets are the program's coarser ones, since the run with the usual ones failed. The Hall tensors for assumed scattering in r²SCAN with spin–orbit coupling, at 295 K, and any bands' parts of them, come instead from further runs, in which our own code summed the weak-field limit of Chambers's formula over the sheets' triangles, with no orbits. Those sheets were cut at the usual accuracy, though in r²SCAN with spin–orbit coupling without the program's optional refinement.", "definitions": "The Hall tensor R is that of E = (R B) × J, and is negative for electrons. Its mean is a third of its trace. The Hall density is 1/|eR|, from that mean, and counts the carriers only for a single round pocket. ρλ is the resistivity times an equal path, and its mean is that of the mean conductivity. The Hall mobility is the size of the mean R over the mean resistivity, so in an anisotropic metal it mixes directions. It's left out where the anisotropy is extreme, or puts it above the mobility for every choice of axes. The ballistic conductance is per area of the named plane. x lies along a, y in the plane of a and b, and z at right angles to both.", "tests": "Our tests, as shares of a Hall tensor's largest component (or of 0.5e-10 m³/C, if that is more), for assumed scattering: in the main method, finer meshes and sheets moved about 4,000 metals' tensors at 0 K by a median 0.3%, about one in 100 by over 10%, and the worst by 56%. Our own sum over the triangles stands in for the orbits where the usual sheets failed, where ρλ differs over tenfold between directions, or where the tensors at 0 and 295 K lie very far apart. In PBEsol, VASP with BoltzTraP2 repeated 131 cells of up to 8 atoms within a median 2.5% for equal paths and 5% for equal times, though a tenth were over about 20% off, and the worst 73%. The finer settings moved the mean transverse magnetoresistance at 100 T nm by a median 0.3% of itself and up to 20%, where it's over 0.001%. HSE06's k-mesh is twice as coarse as the others', and neither it nor the phonons' meshes were tested.", "lab_check": "Our Hall coefficients missed their lab check, which was fixed beforehand for equal paths. In 15 nonmagnetic compounds at room temperature, two of them silicides and none an aluminide, the main method's differed from the measured ones by a median 59%, with one sign wrong, and 5 of 14 elements' signs were wrong too. For equal times the compounds' differed by 57%, with no sign wrong. With the phonons' own scattering they differed by 39%, with no sign wrong, in the 14 that gave a value. Most of the measurements are of films or were read off figures, and three doubtful ones were left out. Other studies of three of our worst misses, which we looked for only afterwards, differ from those used by up to tenfold and lie nearer to ours, so these figures may overstate our errors up to twofold.", "series": ["Crystals in P4_132 with 8 Al, 4 C and 12 X in the primitive cell: Hall coefficients"], "doubts": ["Some of these results are doubtful; see the notes after them."], "with_the_phonons'_scattering": "Its phonons weren't calculated, so its stability is unchecked too.", "Hall_coefficient_at_295_K_for_assumed_scattering_1e-10_m3_C": {"r²SCAN": {"equal_mean_free_paths": -13.0, "equal_relaxation_times": -8.35}, "PBEsol": {"equal_mean_free_paths": -14.4, "equal_relaxation_times": -10.7}, "LAK": {"equal_mean_free_paths": -11.8, "equal_relaxation_times": -6.0}, "HSE06": {"equal_mean_free_paths": -14.5, "equal_relaxation_times": -8.47}, "r²SCAN with spin–orbit coupling": {"equal_mean_free_paths": -13.3, "equal_relaxation_times": -8.0}}, "its_mean_for_equal_paths": {"sign": "All 5 methods with a value have it negative, though they share that assumption.", "range_across_methods_1e-10_m3_C": 2.7, "as_percent_of_their_mean_size": 20.0}, "from_that_mean": {"r²SCAN": {"sign": "as of electrons", "Hall_density_1e22_per_cm3": 0.48, "Hall_density_per_atom": 0.0715, "Hall_mobility_for_each_nm_of_path_cm2_V_s": 3.72}, "PBEsol": {"sign": "as of electrons", "Hall_density_1e22_per_cm3": 0.435, "Hall_density_per_atom": 0.0647, "Hall_mobility_for_each_nm_of_path_cm2_V_s": 3.93}, "LAK": {"sign": "as of electrons", "Hall_density_1e22_per_cm3": 0.53, "Hall_density_per_atom": 0.0789, "Hall_mobility_for_each_nm_of_path_cm2_V_s": 3.47}, "HSE06": {"sign": "as of electrons", "Hall_density_1e22_per_cm3": 0.432, "Hall_density_per_atom": 0.0642, "Hall_mobility_for_each_nm_of_path_cm2_V_s": 4.04}, "r²SCAN with spin–orbit coupling": {"sign": "as of electrons", "Hall_density_1e22_per_cm3": 0.468, "Hall_density_per_atom": 0.0696, "Hall_mobility_for_each_nm_of_path_cm2_V_s": 3.73}}, "by_band_in_r²SCAN_for_equal_paths": {"about": "The bands near the Fermi level, upwards in energy, but for those with next to no part. Two that a screw axis sticks together on a face of the zone count as one.", "bands": [{"percent_of_the_conductivity": 39.8, "part_of_the_mean_Hall_coefficient_1e-10_m3_C": 14.9}, {"percent_of_the_conductivity": 60.1, "part_of_the_mean_Hall_coefficient_1e-10_m3_C": -27.7}, {"percent_of_the_conductivity": 0.1, "part_of_the_mean_Hall_coefficient_1e-10_m3_C": -0.176}]}, "magnetoresistance": {"about": "The rise of the resistivity in a field, in % and to no finer than 0.001, for equal paths. It depends only on the field times the path. A mean is over fields and currents along x, y and z. These values have no lab check.", "transverse_mean": {"r²SCAN": {"100 T nm": 4.0, "1000 T nm": 140.0}, "PBEsol": {"100 T nm": 4.4, "1000 T nm": 150.0}, "LAK": {"100 T nm": 3.7, "1000 T nm": 140.0}, "HSE06": {"100 T nm": 3.9, "1000 T nm": 150.0}, "r²SCAN with spin–orbit coupling": {"100 T nm": 4.2, "1000 T nm": 150.0}}, "longitudinal_mean": {"r²SCAN": {"100 T nm": 1.5, "1000 T nm": 25.0}, "PBEsol": {"100 T nm": 1.7, "1000 T nm": 27.0}, "LAK": {"100 T nm": 1.4, "1000 T nm": 24.0}, "HSE06": {"100 T nm": 1.5, "1000 T nm": 25.0}, "r²SCAN with spin–orbit coupling": {"100 T nm": 1.5, "1000 T nm": 24.0}}}, "Fermi_surface": {"r²SCAN": {"rho_lambda_1e-16_ohm_m2": 35.0, "mean_speed_1e5_m_s": 3.11, "ballistic_conductance_1e15_S_m2": {"(001)": 0.221, "(110)": 0.211, "(111)": 0.211}}, "PBEsol": {"rho_lambda_1e-16_ohm_m2": 36.6, "mean_speed_1e5_m_s": 2.87, "ballistic_conductance_1e15_S_m2": {"(001)": 0.21, "(110)": 0.202, "(111)": 0.203}}, "LAK": {"rho_lambda_1e-16_ohm_m2": 33.9, "mean_speed_1e5_m_s": 3.2, "ballistic_conductance_1e15_S_m2": {"(001)": 0.228, "(110)": 0.217, "(111)": 0.218}}, "HSE06": {"rho_lambda_1e-16_ohm_m2": 35.8, "mean_speed_1e5_m_s": 3.66, "ballistic_conductance_1e15_S_m2": {"(001)": 0.217, "(110)": 0.206, "(111)": 0.206}}, "r²SCAN with spin–orbit coupling": {"rho_lambda_1e-16_ohm_m2": 35.8, "mean_speed_1e5_m_s": 3.05, "ballistic_conductance_1e15_S_m2": {"(001)": 0.216, "(110)": 0.206, "(111)": 0.206}}}, "at_0_K": {"Hall_coefficient_1e-10_m3_C": {"r²SCAN": {"equal_mean_free_paths": -15.9, "equal_relaxation_times": -12.2}}, "largest_change_of_a_component_with_finer_meshes_and_sheets_in_r²SCAN": {"equal_mean_free_paths": {"1e-10_m3_C": 0.037, "percent_of_the_largest_component": 0.2}, "equal_relaxation_times": {"1e-10_m3_C": 0.005, "percent_of_the_largest_component": 0.0}}}, "copper_calculated_likewise": {"Hall_coefficient_at_295_K_1e-10_m3_C": {"with_the_phonons'_scattering": {"r²SCAN": -0.399, "PBEsol": -0.389, "RPBE": -0.477}, "equal_mean_free_paths": {"r²SCAN": -0.357, "PBEsol": -0.358, "LAK": -0.35, "HSE06": -0.375}, "equal_relaxation_times": {"r²SCAN": -0.452, "PBEsol": -0.453, "LAK": -0.444, "HSE06": -0.472}}, "transverse_magnetoresistance_at_100_T_nm_percent": {"r²SCAN": 0.027, "PBEsol": 0.027, "LAK": 0.027, "HSE06": 0.028}}, "structure_in_r²SCAN": {"conventional_cell": {"lengths_A": [7.0956, 7.0956, 7.0956], "angles_deg": [90.0, 90.0, 90.0]}, "primitive_vectors_A": [[7.0956, 0.0, 0.0], [0.0, 7.0956, 0.0], [0.0, 0.0, 7.0956]], "fractional_sites": [["Nb", 0.125, 0.2055, 0.4555], ["Nb", 0.375, 0.7945, 0.9555], ["Nb", 0.875, 0.7055, 0.0445], ["Nb", 0.625, 0.2945, 0.5445], ["Nb", 0.4555, 0.125, 0.2055], ["Nb", 0.9555, 0.375, 0.7945], ["Nb", 0.0445, 0.875, 0.7055], ["Nb", 0.5445, 0.625, 0.2945], ["Nb", 0.2055, 0.4555, 0.125], ["Nb", 0.7945, 0.9555, 0.375], ["Nb", 0.7055, 0.0445, 0.875], ["Nb", 0.2945, 0.5445, 0.625], ["Al", 0.0707, 0.0707, 0.0707], ["Al", 0.4293, 0.9293, 0.5707], ["Al", 0.9293, 0.5707, 0.4293], ["Al", 0.5707, 0.4293, 0.9293], ["Al", 0.8207, 0.3207, 0.1793], ["Al", 0.6793, 0.6793, 0.6793], ["Al", 0.3207, 0.1793, 0.8207], ["Al", 0.1793, 0.8207, 0.3207], ["C", 0.375, 0.375, 0.375], ["C", 0.125, 0.625, 0.875], ["C", 0.625, 0.875, 0.125], ["C", 0.875, 0.125, 0.625]]}, "notes_on_the_results": {"doubts": ["In HSE06 the program warned of a possible lower state, with a gap or unpaired spins, though true metals can get that warning too. None was searched for."]}, "run_times": ["r²SCAN relaxation of the crystal, with a search for lower electronic states, in our DFT code (24 atoms): 441 s on 32 vCPUs (Intel Xeon).", "r²SCAN Fermi sheets at 295 K, with their orbits in a magnetic field, in our DFT code (24 atoms): 377 s on 16 vCPUs (AMD EPYC 9755).", "r²SCAN Fermi sheets at 0 K, with their orbits in a magnetic field, in our DFT code, 2 runs (24 atoms): 37 to 77 s each on 16 vCPUs (Intel Xeon).", "PBEsol Fermi sheets at 295 K, with their orbits in a magnetic field, in our DFT code (24 atoms): 239 s on 16 vCPUs (Intel Xeon).", "LAK Fermi sheets at 295 K, with their orbits in a magnetic field, in our DFT code (24 atoms): 332 s on 16 vCPUs (AMD EPYC 9755).", "HSE06 Fermi sheets at 295 K, with their orbits in a magnetic field, in our DFT code (24 atoms): 544 s on 16 vCPUs (Intel Xeon).", "r²SCAN with spin–orbit coupling Fermi sheets at 295 K, with their orbits in a magnetic field, in our DFT code, in which at least one calculation stopped for want of memory: 447 s on 16 vCPUs (Intel Xeon).", "r²SCAN with spin–orbit coupling Fermi sheets at 295 K, with their orbits in a magnetic field, in our DFT code (24 atoms): 282 s on 16 vCPUs (AMD EPYC 9755).", "r²SCAN with spin–orbit coupling Fermi sheets at 295 K, for the sum over their triangles, in our DFT code (24 atoms): 310 s on 16 vCPUs (AMD EPYC)."]}